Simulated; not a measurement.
{"formula": "GdSbAt6", "space_group": "C2", "property": "Mössbauer parameters", "of": {"nucleus": "121Sb"}, "method": {"name": "r²SCAN+rVV10", "program": "dft", "known_error": "In our tests its isomer shifts missed 16 measured ones by 0.5 mm/s on average, and its quadrupole couplings missed 83 measured ones of various elements, three of them Sb's, by 10% in the median."}, "notes": ["The parameters are for atoms at rest. Velocities are for the γ ray of 37.13 keV. The coupling is eQVzz, for the ground level's tabulated quadrupole moment Q of −543 mb (Stone, IAEA, INDC(NDS)-0833, 2021).", "The hyperfine field rests on the calculated magnetic order, leaves out its orbital and dipolar parts, and isn't given as a value. At Sb in Pd₂MnSb it was 15% too large (Phys. Rev. C 13, OSTI 7362589).", "The isomer shift is against InSb, from the density at the nucleus by a straight line that is fitted to the measured shifts of 16 sites. In our tests that line put InSb itself at +0.47 mm/s, and not at zero. How well it ranks similar crystals hasn't been tested.", "Spin–orbit coupling is left out, which can move the gradients at and beside Gd, Sb and At. In our tests it moved some heavy elements' by next to nothing, and Bi's in Bi₂Se₃ by over half.", "The gradients are those of the magnetic state, whose order, uneven filling of the orbitals or slight distortion can give a site a gradient or an asymmetry that the structure's symmetry forbids.", "The remaining notes are on the crystal's structure and ground state.", "Nearly all the compounds of At from which the hull is built are copies of like elements' compounds, so a missing competing phase is likelier than usual.", "Spin–orbit coupling, left out unless a result names it, is strong in At. In our r²SCAN tests it raised four astatides' formation energies by 0.2 eV per At atom, lowered KAtF₄'s by as much, and narrowed the astatides' gaps by up to 0.9 eV.", "The gap in r²SCAN+rVV10 is typically 20 to 30% too narrow, by our tests.", "With spin–orbit coupling a gap in r²SCAN+rVV10 is usually too narrow, so it needn't be nearer the real one than the gap without.", "r²SCAN+rVV10 can choose the wrong magnetic order, or give one to a crystal that really has none."], "caution": "The crystal's structure or ground state is in some doubt; see the notes after the results.", "values": {"sites": {"Sb": {"isomer_shift_mm_per_s": -7.68, "quadrupole_coupling_mm_per_s": 0.68, "Vzz_1e21_V_per_m2": -1.54, "asymmetry": 0.37, "Vzz_axis": "at 62° to its shortest bond (to At)", "contact_hyperfine_field_T": null}}}, "structure": {"cell": {"a": 7.66, "b": 13.257, "c": 7.553, "beta": 109.57}, "sites": [["Gd", "2a", 0, 0, 0], ["Sb", "2a", 0, 0.666, 0], ["At", "4c", 0.2482, 0.8325, 0.26], ["At", "4c", 0.2469, 0.6667, 0.7454], ["At", "4c", 0.2507, 0.0014, 0.7442]], "relaxed_in": "r²SCAN+rVV10", "starting_structure": "a guess, made by putting other elements into another crystal's structure, with its cell estimated from like compounds, by learned potentials and a fit to DFT's volumes"}, "ground_state": {"method": "r²SCAN+rVV10", "program": "dft", "energy_above_hull_meV_per_atom": 7, "magnetic_order": "ferromagnetic", "kind_of_order_is_decided_in_this_method": false}, "notes_on_the_results": {"notes": ["At Sb the calculation gives a contact hyperfine field of −3.9 T, counted as positive along the crystal's net spin moment.", "By Löwdin's projections, Sb's valence shell holds 1.98 s and 2.55 p electrons, of which the p orbital along the axis of Vzz holds 0.85 electrons, and the two across it 0.85 each on average. These counts move charge from anions to cations, so they compare only between sites with like neighbours, and to about 0.03 electron. In our tests an imbalance of under 0.2 electron followed the gradient poorly. In a few test crystals an s electron was worth about −19 mm/s of shift, and a p electron +1.", "The remaining notes are on the crystal's structure and ground state.", "The magnetic order is undecided, since the lowest states are too close to rank with confidence. The spins lie 7.6 Å or more apart and hardly couple, so they would be paramagnetic at all but the lowest temperatures."]}, "run_times": {"this_property": ["r²SCAN+rVV10 single point with electric field gradients (8 atoms, 150 k-points, spin-polarised): 97 s on 16 vCPUs (Intel Xeon).", "r²SCAN+rVV10 single point (8 atoms, 150 k-points, spin-polarised): 2.0 min on 16 vCPUs (Intel Xeon).", "Together these used 58 vCPU-minutes."]}}